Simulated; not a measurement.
{"formula": "Li2FeV(PO4)2", "space_group": "P2_1/m", "property": "band gap", "method": {"name": "HSE06, without phonons or spin–orbit coupling", "program": "dft", "known_error": "In our tests on 44 magnetic insulators of 3d metals, HSE06 missed the measured gap, mostly an edge of absorption, by 0.7 eV on average, and was usually too wide."}, "notes": ["Excitations within a partly filled d shell can absorb light far below this gap.", "Coordinates of k are in the reciprocal axes of the conventional cell.", "The remaining notes are on the crystal's structure and ground state.", "r²SCAN+U can choose the wrong magnetic order, or give one to a crystal that really has none."], "values": {"band_gap_eV": 3.39, "gap_type": "indirect", "valence_top_at": "zone-boundary point k = (0.5, 0.5, −0.5)", "conduction_bottom_at": "Γ", "least_direct_gap_eV": 3.5, "least_direct_gap_at": "Γ", "sizes_of_the_largest_moments_within_atomic_spheres_μB": {"Fe": 3.47, "V": 2.27}}, "structure": {"cell": {"a": 4.694, "b": 6.011, "c": 10.332, "beta": 90.22}, "sites": [["Li", "2a", 0, 0, 0], ["Li", "2d", 0.5, 0, 0.5], ["Fe", "2e", 0.0303, 0.25, 0.2779], ["V", "2e", 0.4826, 0.25, 0.7762], ["P", "2e", 0.5909, 0.25, 0.0916], ["P", "2e", 0.9181, 0.25, 0.592], ["O", "2e", 0.2425, 0.25, 0.5943], ["O", "2e", 0.2665, 0.25, 0.0958], ["O", "2e", 0.7117, 0.25, 0.953], ["O", "2e", 0.7919, 0.25, 0.4545], ["O", "4f", 0.2159, 0.5464, 0.3365], ["O", "4f", 0.2726, 0.5461, 0.8387]], "relaxed_in": "r²SCAN+U (U = 2.5 eV on Fe and 1 eV on V)", "starting_structure": "a calculated one from the Materials Project"}, "ground_state": {"method": "r²SCAN+U", "program": "dft", "energy_above_hull_meV_per_atom": 7, "band_gap_eV": 2.32, "magnetic_order": "antiferromagnetic"}, "run_times": {"this_property": ["HSE06 single point with band energies (28 atoms, 30 k-points, bands at 7 k-points, spin-polarised): 3.4 min on 16 vCPUs (Intel Xeon)."]}}